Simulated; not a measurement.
{"formula": "C7H4ONBr", "space_group": "P2_1", "property": "spin–orbit splittings at the band edges", "method": {"name": "r²SCAN with spin–orbit coupling", "program": "dft", "known_error": "In our tests on 11 semiconductors with no atom heavier than tellurium, r²SCAN's split-off energies were typically 5% under the measured ones (in Carrier and Wei, arXiv:cond-mat/0403409), while its gaps are usually too narrow, and its spin splittings have had only one test against measurement (Sakano et al., arXiv:1205.3005)."}, "notes": ["The bands, and so the gap, were made self-consistent with spin–orbit coupling, with no atom moved.", "Coordinates of k are in the reciprocal axes of the conventional cell.", "The remaining notes are on the crystal's structure and ground state.", "In a crystal of molecules, the gap in r²SCAN+rVV10 was typically 35 to 45% narrower than by G₀W₀ in our tests."], "structure": {"cell": {"a": 3.771, "b": 9.518, "c": 8.854, "beta": 96.94}, "sites": [["C", "2a", 0.0355, 0, 0.2877], ["C", "2a", 0.079, 0.2588, 0.2714], ["C", "2a", 0.109, 0.7492, 0.87], ["C", "2a", 0.1582, 0.4927, 0.8594], ["C", "2a", 0.1575, 0.132, 0.3525], ["C", "2a", 0.1626, 0.904, 0.3967], ["C", "2a", 0.2199, 0.6169, 0.9348], ["H", "2a", 0.154, 0.7909, 0.4058], ["H", "2a", 0.1675, 0.3592, 0.3189], ["H", "2a", 0.1761, 0.844, 0.9347], ["H", "2a", 0.2488, 0.393, 0.9084], ["O", "2a", 0.3403, 0.9714, 0.5145], ["N", "2a", 0.3409, 0.1164, 0.4892], ["Br", "2a", 0.4499, 0.6175, 0.1379]], "relaxed_in": "r²SCAN+rVV10", "starting_structure": "a measured one from the Crystallography Open Database"}, "values": {"r²SCAN_gap_without_the_coupling_eV": 2.78, "r²SCAN_gap_with_the_coupling_eV": 2.78, "valence_top_at": "near k = (0.04, 0, −0.17)", "conduction_bottom_at": "Γ", "valence_spin_splitting_meV": 5, "valence_spin_splitting_coefficient_α_eV_Å": "under 0.05", "conduction_spin_splitting_meV": 0, "conduction_spin_splitting_coefficient_α_eV_Å": "under 0.05"}, "ground_state": {"method": "r²SCAN+rVV10", "program": "dft", "energy_above_hull_meV_per_atom": 459, "magnetic_order": "none"}, "notes_on_the_results": {"notes": ["Without the coupling, neither edge is a threefold level that lies clear of the other bands, so no split-off energy is given.", "Spins at the valence edge: the band's two branches lie 5.2 meV apart. The edge lies 0.131 Å⁻¹ from Γ, where time reversal makes them meet, and 2.4 meV higher than the band there. Near Γ they have no splitting that is linear in k, or one with a coefficient under 0.05 eV Å. The fit gives about 0.023, which is too small to be resolved here.", "Spins at the conduction edge: the band's two branches lie within 1 meV of each other. Near Γ they have no splitting that is linear in k, or one with a coefficient under 0.05 eV Å. The fit gives about 0.005, which is too small to be resolved here."]}, "run_times": {"this_property": ["r²SCAN single point (28 atoms, 36 k-points): 18 s on 4 vCPUs (Intel Xeon).", "r²SCAN single point (28 atoms, 120 k-points): 11 s on 16 vCPUs (AMD EPYC).", "r²SCAN single point with band energies (28 atoms, 36 k-points, bands at 76 k-points): 14 s on 16 vCPUs (AMD EPYC).", "r²SCAN single point with band energies (28 atoms, 36 k-points, bands at 6 k-points): 15 s on 4 vCPUs (Intel Xeon).", "r²SCAN+SOC single point with band energies (28 atoms, 36 k-points, with a search for the band edges over many further k-points): 42 s on 16 vCPUs (Intel Xeon).", "Together these used 20 vCPU-minutes."]}}